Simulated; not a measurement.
{"formula": "C28H18Cl6Cu2N2O16", "space_group": "P-1", "property": "orbital make-up of the electronic states", "method": {"name": "r²SCAN+rVV10, with Löwdin's projections of the states", "program": "our DFT code", "known_error": "In our tests on 61 crystals, our DFT code and VASP agreed within 0.05 eV on a centre and 1 point on a share nine times in ten, but another choice of orbitals often changes a share by 10 to 60% of itself, and typically moves a centre by 0.1 eV, or by 0.3 for an early metal's d and 0.7 for a metal's p."}, "notes": ["Our DFT code projects the states on free atoms' orbitals, made orthogonal by Löwdin's method, and our own script averages over energy, so counts and shares are approximate.", "A shell's centre is the mean energy of the middle 80% of its filled states, over all its element's atoms, and its marks are the means around their 10% and 90% points. Its count includes its share of the bonds, so a formally empty shell has one too.", "Energies are from the valence-band top, and states are counted down to −12 eV. A shell may have gaps between its marks, so its centre is a mean and needn't be a level. Weight in a distant band can pull a mark far out, and the centre too.", "The shares of the highest filled and the lowest empty state are means over any states that are degenerate with them. Those within 0.3 eV can differ, since a flatter band nearby can outweigh that state.", "The rest of the states lies in shells that aren't named, such as most elements' outer s, or in no orbital, as between the atoms. Most metals' empty p shells aren't projected on, so their neighbours' counts and shares take in part of that weight.", "The remaining notes are on the crystal's structure and ground state.", "r²SCAN binds monovalent Cu in oxides too weakly against divalent Cu and the metal, by about 0.1 eV for each Cu atom in our test against measurement. So it makes Cu₂O unstable against CuO and Cu, though the real one is stable. r²SCAN binds monovalent Cu in halides too weakly against divalent Cu and the metal, by 0.3 to 0.5 eV for each Cu atom in our tests against measurement. So it makes the real CuCl, CuBr and CuI unstable, and halides with less Cu too stable.", "Without a U, the gap in r²SCAN+rVV10 of a compound with moments on an open d shell can be several times too narrow.", "r²SCAN+rVV10 can choose the wrong magnetic order, or give one to a crystal that really has none."], "caution": "Some of these results are doubtful; see the notes after them.", "values": {"filled_shells": {"N 2p": {"electrons_per_atom": 3.2, "centre_eV": -7.06, "lower_mark_eV": -10.8, "upper_mark_eV": -3.2}, "H 1s": {"electrons_per_atom": 0.5, "centre_eV": -7.2, "lower_mark_eV": -10.1, "upper_mark_eV": -4.3}, "Cu 3d": {"electrons_per_atom": 9.2, "centre_eV": -2.7, "lower_mark_eV": -5.2, "upper_mark_eV": -1.1}, "C 2p": {"electrons_per_atom": 2.4, "centre_eV": -5.92, "lower_mark_eV": -9.9, "upper_mark_eV": -1.6}, "O 2p": {"electrons_per_atom": 4.7, "centre_eV": -4.56, "lower_mark_eV": -8.3, "upper_mark_eV": -1.4}, "Cl 3p": {"electrons_per_atom": 5.0, "centre_eV": -3.56, "lower_mark_eV": -6.7, "upper_mark_eV": -1.5}}, "shares_within_0.3_eV_of_the_valence_band_top_percent": {"C 2p": 49, "Cl 3p": 25, "O 2p": 23, "Cu 3d": 2, "the rest": 1}, "shares_within_0.3_eV_of_the_conduction_band_bottom_percent": {"O 2p": 35, "Cu 3d": 33, "C 2p": 28, "the rest": 4}, "shares_of_the_highest_filled_state_percent": {"C 2p": 48, "Cl 3p": 27, "O 2p": 22, "Cu 3d": 2, "the rest": 1}, "shares_of_the_lowest_empty_state_percent": {"C 2p": 53, "O 2p": 41, "Cu 3d": 2, "the rest": 3}}, "structure": {"cell": {"a": 9.322, "b": 9.246, "c": 10.109, "alpha": 79.62, "beta": 91.81, "gamma": 65.71}, "sites": [["N", "2i", 0.1208, 0.3052, 0.3868], ["H", "2i", 0.0098, 0.4206, 0.8828], ["H", "2i", 0.0066, 0.3962, 0.3595], ["H", "2i", 0.0527, 0.2451, 0.5736], ["H", "2i", 0.1232, 0.5018, 0.9124], ["H", "2i", 0.1973, 0.3546, 0.2017], ["H", "2i", 0.2168, 0.5369, 0.4993], ["H", "2i", 0.263, 0.4124, 0.6384], ["H", "2i", 0.3148, 0.0207, 0.6592], ["H", "2i", 0.4668, 0.1407, 0.2707], ["Cu", "2i", 0.2985, 0.1778, 0.9246], ["C", "2i", 0.0201, 0.0061, 0.1425], ["C", "2i", 0.0881, 0.0476, 0.9039], ["C", "2i", 0.1092, 0.054, 0.0512], ["C", "2i", 0.1497, 0.2146, 0.5123], ["C", "2i", 0.2314, 0.2778, 0.3018], ["C", "2i", 0.2533, 0.6443, 0.0815], ["C", "2i", 0.2728, 0.6483, 0.2336], ["C", "2i", 0.2974, 0.091, 0.558], ["C", "2i", 0.3504, 0.6883, 0.9945], ["C", "2i", 0.3873, 0.6988, 0.2785], ["C", "2i", 0.382, 0.1574, 0.3434], ["C", "2i", 0.419, 0.0628, 0.4749], ["C", "2i", 0.4606, 0.737, 0.0432], ["C", "2i", 0.4791, 0.7425, 0.1902], ["O", "2i", 0.1081, 0.4288, 0.8604], ["O", "2i", 0.1504, 0.6023, 0.0439], ["O", "2i", 0.1848, 0.5164, 0.5888], ["O", "2i", 0.1734, 0.0949, 0.8294], ["O", "2i", 0.1874, 0.6059, 0.3065], ["O", "2i", 0.2123, 0.1026, 0.0816], ["O", "2i", 0.4142, 0.2125, 0.7762], ["O", "2i", 0.4485, 0.2206, 0.0296], ["Cl", "2i", 0.0412, 0.0137, 0.31], ["Cl", "2i", 0.3345, 0.6768, 0.8264], ["Cl", "2i", 0.4108, 0.7056, 0.4466]], "relaxed_in": "r²SCAN+rVV10", "starting_structure": "a measured one from the Crystallography Open Database"}, "ground_state": {"method": "r²SCAN+rVV10", "program": "our DFT code", "energy_above_hull_meV_per_atom": 271, "magnetic_order": "antiferromagnetic"}, "notes_on_the_results": {"notes": ["What a shell has below the lowest energy that is counted, as in the 2s bands of N, O and F, is left out, so its count can be short. That limit may run through a band here, so the marks and centres of N 2p and H 1s may depend on it.", "The remaining notes are on the crystal's structure and ground state.", "Its volume ends 6% smaller than in the measured structure from which it began. The calculation leaves out thermal and zero-point expansion."]}, "run_times": {"this_property": ["Our DFT code, r²SCAN+rVV10 single point with density of states (72 atoms, 3×3×3 k-mesh, 294-point k-mesh for the density of states, spin-polarised): 35 min on 16 vCPUs (Intel Xeon)."]}}